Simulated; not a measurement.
{"formula": "Y3Co2Ge3", "space_group": "Cmcm", "property": "electric field gradients and quadrupole couplings", "method": {"name": "r²SCAN", "program": "dft", "known_error": "In our tests on 74 crystals, none a known magnet or with a U, 83 quadrupole couplings lay typically 10% from the measured ones, but small ones can be far off, and in four salts with nearly degenerate d orbitals Fe's Mössbauer splittings were mostly 1.6 to 3 times too large."}, "notes": ["The gradients are for atoms at rest. Vzz is the tensor's principal value of largest size. A coupling is the size of eQVzz/h, for the isotope's tabulated quadrupole moment Q (Stone, IAEA, INDC(NDS)-0833, 2021). A site's number counts its element's sites in the structure's order.", "The gradients are those of the magnetic state, whose order, uneven filling of the orbitals or slight distortion can give a site a gradient or an asymmetry that the structure's symmetry forbids. Where it makes a site's atoms differ, the largest is given. An NQR line leaves out the hyperfine field of that order, which would split it.", "The remaining notes are on the crystal's structure and ground state.", "r²SCAN puts the magnetic metals Cr, Fe and Co too low in energy beside many of their compounds, so one that has been made can seem unstable, most of all where that element is among its competing phases.", "r²SCAN can give a metal moments that are too large, or that the real one lacks, and can choose the wrong order."], "caution": "Some of these results are doubtful; see the notes after them.", "structure": {"cell": {"a": 4.191, "b": 10.47, "c": 13.938}, "sites": [["Y", "4c", 0, 0.1367, 0.25], ["Y", "8f", 0, 0.4157, 0.1096], ["Co", "8f", 0, 0.29, 0.5867], ["Ge", "4c", 0, 0.8336, 0.25], ["Ge", "8f", 0, 0.122, 0.0411]], "relaxed_in": "r²SCAN", "starting_structure": "a calculated one from the Materials Cloud three-dimensional crystals database, as copied in the data set Massive Atomic Diversity"}, "values": {"sites": {"Y1": {"Vzz_1e21_V_per_m2": -5.98, "asymmetry": 0.03}, "Y2": {"Vzz_1e21_V_per_m2": -0.97, "asymmetry": 0.27}, "Co": {"Vzz_1e21_V_per_m2": -5.75, "asymmetry": 0.89, "Vzz_axis": "at 62° to its shortest bond (to Ge)", "isotope": "59Co", "quadrupole_coupling_size_MHz": 58.4, "highest_NQR_line_MHz": 11.5}, "Ge1": {"Vzz_1e21_V_per_m2": -3.81, "asymmetry": 0.93, "isotope": "73Ge", "quadrupole_coupling_size_MHz": 18.0, "highest_NQR_line_MHz": 2.78}, "Ge2": {"Vzz_1e21_V_per_m2": 10.7, "asymmetry": 0.38, "isotope": "73Ge", "quadrupole_coupling_size_MHz": 50.6, "highest_NQR_line_MHz": 8.33}}}, "ground_state": {"method": "r²SCAN", "program": "dft", "energy_above_hull_meV_per_atom": 11, "magnetic_order": "antiferromagnetic"}, "notes_on_the_results": {"notes": ["By Löwdin's projections, Co's d orbitals hold 7.86 electrons, and dxy + dx²−y² − (dxz + dyz)/2 − dz² is −0.19, with z along the axis of Vzz. These counts move charge from anions to cations, so they compare only between sites with like neighbours, and to about 0.03 electron. A positive imbalance makes Vzz more positive, but uneven p orbitals, which aren't counted, often outweigh it.", "At Y1, Y2, Ge1 and Ge2, a coarser mesh of k-points may change the gradient by up to a quarter, or by 0.04 × 10²¹ V/m² where it is small.", "Where the asymmetry is near 1, Vzz's sign and axis say little."]}, "run_times": {"this_property": ["r²SCAN single point with electric field gradients, 2 runs (32 atoms, spin-polarised): 45 s (84 k-points) and 2.0 min (168 k-points) on 16 vCPUs (AMD EPYC).", "r²SCAN single point (32 atoms, 144 k-points, spin-polarised): 2.4 min on 16 vCPUs (AMD EPYC).", "Together these used 82 vCPU-minutes."]}}